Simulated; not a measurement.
{"formula": "Mg8B5N10I", "space_group": "Imma", "property": "band gap under pressure", "method": {"name": "r²SCAN, from cells of slightly less and more volume with the shape and atoms relaxed, at 0 K", "program": "dft", "known_error": "In our tests of r²SCAN on nine mostly stiff crystals without moments, the gap's dE/d ln V was on average 1.0 eV from the measured one and its dE/dP 7 meV per GPa, though a soft crystal's error per GPa can be many times that."}, "notes": ["The slopes leave out spin–orbit coupling, which can change them.", "The remaining notes are on the crystal's structure and ground state.", "The gap in r²SCAN is typically 20 to 30% too narrow, by our tests."], "structure": {"cell": {"a": 9.347, "b": 13.526, "c": 11.18}, "sites": [["Mg", "8f", 0.2487, 0, 0], ["Mg", "8g", 0.25, 0.0657, 0.25], ["Mg", "8g", 0.25, 0.6452, 0.25], ["Mg", "8i", 0.2039, 0.25, 0.0252], ["B", "4e", 0, 0.25, 0.8463], ["B", "8h", 0, 0.0443, 0.6481], ["B", "8h", 0, 0.1138, 0.0994], ["N", "8i", 0.1425, 0.25, 0.8492], ["N", "16j", 0.1424, 0.0432, 0.65], ["N", "16j", 0.1431, 0.1152, 0.0972], ["I", "4e", 0, 0.25, 0.4031]], "relaxed_in": "r²SCAN", "starting_structure": "a measured one from the Crystallography Open Database"}, "values": {"gap_slope_with_pressure_meV_per_GPa": 34.6, "gap_slope_with_log_volume_eV": -2.7, "least_direct_gap_slope_with_log_volume_eV": -2.7, "hydrostatic_bulk_modulus_GPa": 77.9}, "ground_state": {"method": "r²SCAN", "program": "dft", "energy_above_hull_meV_per_atom": 13, "band_gap_eV": 3.18, "band_gap_with_spin_orbit_eV": 3.18, "magnetic_order": "none"}, "notes_on_the_results": {"notes": ["With 2% less and more volume (steps of 0.02 in ln V), and the shape and atoms relaxed, the pressure changes by +1.62 and −1.50 GPa, which is a bulk modulus of 77.9 GPa. Each 1% of volume changes a by 0.15%, b by 0.50% and c by 0.36%.", "The r²SCAN gap changes by +54 meV when squeezed and by −54 meV when stretched, so dE/d ln V is −2.70 eV and dE/dP is 34.6 meV per GPa.", "The least direct gap changes by +54 meV when squeezed and by −54 meV when stretched, so its dE/d ln V is −2.70 eV and its dE/dP is 34.6 meV per GPa."]}, "run_times": {"this_property": ["r²SCAN relaxation in a fixed cell, 6 runs (48 atoms, 72 k-points): from 32 s (2 steps) to 98 s (4 steps) on 16 vCPUs, summing to 5.7 min.", "r²SCAN single point with band energies, 3 runs (48 atoms, 16 k-points): from 14 s (bands at 11 k-points) to 31 s (bands at 36 k-points) on 16 vCPUs, summing to 60 s.", "Together these used 1.8 vCPU-hours."]}}